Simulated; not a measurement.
{"formula": "CsKFe2S4", "space_group": "C2", "property": "effective masses", "method": {"name": "r²SCAN+rVV10 without spin–orbit coupling or phonons, as the bare bands' conductivity masses, averaged over each edge's carriers at 300 K", "program": "The DFT code and BoltzTraP2 26.3.1"}, "notes": ["A carrier's mass is the harmonic mean over directions.", "The distance to the next band is the least at one k-point, among the states within 0.1 eV of the edge.", "A density-of-states mass is that of one band with both spins which would hold as many carriers.", "The moments are held in their order, which a real crystal may have lost at 300 K. Another order, even of nearly the same energy, can halve or double a heavy mass.", "Coordinates of k are in the reciprocal axes of the conventional cell.", "The remaining notes are on the crystal's structure and ground state.", "Without a U, the gap in r²SCAN+rVV10 of a compound with moments on an open d shell can be several times too narrow.", "r²SCAN+rVV10 can choose the wrong magnetic order, or give one to a crystal that really has none."], "caution": "Some of these results are doubtful; see the notes after them.", "values": {"electron_mass_mₑ": 4.8, "electron_masses_by_direction_mₑ": {"at 2° from c": 2.1, "at 2° from the normal to the bc plane": 9.2, "along b": 22}, "electron_density_of_states_mass_mₑ": 4.7, "effective_density_of_conduction_states_at_300_K_per_cm3": 2.6e+20, "conduction_bottom_at": "zone-boundary point k = (0, 1, 0)", "distance_to_the_next_conduction_band_of_its_spin_eV": 0.05, "distance_to_the_conduction_bottom_of_the_other_spin_eV": 0.01, "hole_mass_mₑ": 1.3, "hole_masses_by_direction_mₑ": {"at 10° from c": 0.76, "along b": 1.4, "at 10° from the normal to the bc plane": 4.8}, "hole_density_of_states_mass_mₑ": 1.4, "effective_density_of_valence_states_at_300_K_per_cm3": 4e+19, "valence_top_at": "zone-boundary point k = (0, 0, 0.5)", "distance_to_the_next_valence_band_of_its_spin_eV": 0.13, "distance_to_the_valence_top_of_the_other_spin_eV": 0.06}, "structure": {"cell": {"a": 7.189, "b": 11.79, "c": 5.448, "beta": 112.12}, "sites": [["Cs", "2a", 0, 0, 0], ["K", "2b", 0, 0.2888, 0.5], ["Fe", "2a", 0, 0.6466, 0], ["Fe", "2b", 0, 0.6512, 0.5], ["S", "4c", 0.1837, 0.5419, 0.3455], ["S", "4c", 0.1941, 0.7518, 0.8499]], "relaxed_in": "r²SCAN+rVV10", "starting_structure": "a calculated one from the Open Quantum Materials Database"}, "ground_state": {"method": "r²SCAN+rVV10", "program": "dft", "energy_above_hull_meV_per_atom": 14, "magnetic_order": "ferrimagnetic"}, "notes_on_the_results": {"notes": ["The gap of these bands, 1.24 eV, is well under HSE06's, 2.48, but HSE06 can overstate the gaps of such compounds, so either may be the nearer.", "The remaining notes are on the crystal's structure and ground state.", "Its opposed Fe moments are equal, as in an antiferromagnet, and it counts as ferrimagnetic only because no symmetry relates their sites."], "on_the_method": {"known_error": "We have no test on magnets or on bands as narrow as its electrons', whose masses depend strongly on the functional, and whose real carriers often hop as small polarons."}}, "run_times": {"this_property": ["r²SCAN+rVV10 single point with band energies, 6 runs (8 atoms, 192 k-points, spin-polarised): from 14 s (bands at 1 k-point) to 62 s (bands at 320 k-points) on 16 vCPUs (Intel Xeon), summing to 4.2 min.", "BoltzTraP2, band interpolation and Boltzmann transport (8 atoms, 12 bands, 583 irreducible k-points): 9 s on 4 vCPUs (Intel Xeon).", "Together these used 69 vCPU-minutes."]}}